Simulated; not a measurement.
{"formula": "La3Cr2CmV2O12", "space_group": "Pmm2", "property": "band gap", "method": {"name": "HSE06, without phonons or spin–orbit coupling, but for the values that name the coupling", "program": "dft", "known_error": "We have no test on such magnets, and in our tests on four magnetic dioxides of actinides HSE06 missed the measured gap by 0.3 eV on average."}, "notes": ["Whether the gap is direct is judged in the zone of the magnetic cell, which is twice as large as the crystal's primitive cell and folds its bands.", "HSE06 can hold up moments and open a false gap in a compound that is really a metal, as many with one d electron or a mixed valence are.", "That is with the moments along c, and is only an estimate, since a magnet's band edges may be other states in the two methods.", "The remaining notes are on the crystal's structure and ground state.", "Nearly all the compounds of Cm from which the hull is built are copies of like elements' compounds, so a missing competing phase is likelier than usual.", "r²SCAN+U can choose the wrong magnetic order, or give one to a crystal that really has none."], "caution": "The crystal's structure or ground state is in some doubt; see the notes after the results.", "values": {"band_gap_eV": 2.44, "gap_type": "indirect", "least_direct_gap_eV": 2.48, "band_gap_with_spin_orbit_eV": 2.44, "sizes_of_the_largest_moments_within_atomic_spheres_μB": {"Cm": 6.56, "Cr": 2.38, "V": 1.46}}, "structure": {"cell": {"a": 3.938, "b": 7.709, "c": 7.783}, "sites": [["La", "1a", 0, 0, 0], ["La", "1a", 0, 0, 0.4984], ["La", "1b", 0, 0.5, 0.5069], ["Cr", "2h", 0.5, 0.2508, 0.2517], ["Cm", "1b", 0, 0.5, 0.0236], ["V", "2h", 0.5, 0.2523, 0.7544], ["O", "1c", 0.5, 0, 0.2005], ["O", "1c", 0.5, 0, 0.8012], ["O", "1d", 0.5, 0.5, 0.3025], ["O", "1d", 0.5, 0.5, 0.6992], ["O", "2g", 0, 0.2549, 0.2483], ["O", "2g", 0, 0.2499, 0.7535], ["O", "2h", 0.5, 0.1998, 0.4991], ["O", "2h", 0.5, 0.3063, 0.0059]], "relaxed_in": "r²SCAN+U (U = 1 eV on Cr and 1 eV on V)", "starting_structure": "a guess, made by putting other elements into another crystal's structure, with its cell estimated from like compounds, by learned potentials and a fit to DFT's volumes"}, "ground_state": {"method": "r²SCAN+U", "program": "dft", "energy_above_hull_meV_per_atom": 44, "band_gap_eV": 1.05, "band_gap_with_spin_orbit_eV": 1.05, "magnetic_order": "antiferromagnetic"}, "notes_on_the_results": {"notes": ["Spin–orbit coupling doesn't change the gap in r²SCAN+U on this structure, and so is taken not to change HSE06's.", "The remaining notes are on the crystal's structure and ground state.", "The crystal's relaxation moved far from the starting structure."]}, "run_times": {"this_property": ["HSE06 single point with band energies (40 atoms, 3×3×3 k-mesh, bands at 7 k-points, spin-polarised): 30 min on 32 vCPUs (Intel Xeon)."]}}